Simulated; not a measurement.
{"formula": "BaGaH4I", "space_group": "C2/m", "property": "relaxed structure and formation energy", "method": {"name": "r²SCAN", "program": "dft", "known_error": "On compounds other than oxides and halides in our tests, it missed measured formation enthalpies by 0.06 eV per atom and volumes by 1.6% on average. Its competing phases and elements may have used any of our builds. Put on one zero, their energies agreed within 0.13 meV per atom in nine of ten, but about one magnetic run in fifty ended in another state."}, "notes": ["A learned potential took the relaxation's first steps, and DFT finished it. No distortion of lower symmetry was looked for, except any that an order of spins or orbitals brings, so the crystal may be unstable against one.", "The values with spin–orbit coupling rest on a further run, with no atom moved. All the others leave it out.", "The hull is built from a list of measured and predicted phases of these elements, in the same method. Most of those were relaxed by a learned potential and then loosely by DFT, which in a few left the potential's cell as it was.", "The formation energy leaves out zero-point energy, which matters with so much hydrogen.", "A label such as H1 counts that element's sites, in the structure's order.", "The formation energy is relative to bcc Ba, α-Ga, H₂ molecules and solid I₂.", "Our list of phases has no other structure of this formula, so none was compared.", "The gap in r²SCAN is typically 20 to 30% too narrow, by our tests."], "structure": {"cell": {"a": 12.929, "b": 6.524, "c": 6.701, "beta": 91.72}, "sites": [["Ba", "4i", 0.2299, 0, 0.2298], ["Ga", "4i", 0.0871, 0, 0.7714], ["H", "4i", 0.0322, 0, 0.1962], ["H", "4i", 0.1147, 0, 0.5457], ["H", "8j", 0.1403, 0.1914, 0.8866], ["I", "4i", 0.3714, 0, 0.6931]], "relaxed_in": "r²SCAN", "before_relaxation": {"source": "a calculated one from the Alexandria database", "space_group": "C2/m", "cell": {"a": 13.014, "b": 6.529, "c": 6.707, "beta": 91.51}, "sites": [["Ba", "4i", 0.2301, 0, 0.2298], ["Ga", "4i", 0.087, 0, 0.7724], ["H", "4i", 0.0327, 0, 0.1951], ["H", "4i", 0.1149, 0, 0.5447], ["H", "8j", 0.1402, 0.1932, 0.8887], ["I", "4i", 0.3702, 0, 0.6923]]}}, "values": {"formation_energy_eV_per_atom": -0.616, "energy_above_hull_meV_per_atom": 30, "cohesive_energy_eV_per_atom": 2.83, "band_gap_eV": 3.46, "gap_is_direct": false, "least_direct_gap_eV": 3.6, "density_g_per_cm3": 3.97, "volume_Å3_per_atom": 20.18, "magnetic_order": "none", "formation_energy_with_spin_orbit_eV_per_atom": -0.613, "band_gap_with_spin_orbit_eV": 3.37, "least_direct_gap_with_spin_orbit_eV": 3.47, "dimensions_of_bonding": 3, "is_polar": false, "nearest_neighbours_Å": {"Ga–H": 1.56, "Ba–H": 2.56, "H–I": 3.43}, "neighbours": {"Ba": "6 H at 2.56 to 2.83 Å, 1 Ga at 3.54 Å and 3 I at 3.56 Å [1 more I at 4.08 Å]", "Ga": "4 H (2 at 1.56 and 2 at 1.61 Å) [GaH₄ tetrahedron, angles 102 to 113°]", "H1": "1 Ga at 1.56 Å and 1 Ba at 2.56 Å", "H2": "1 Ga at 1.56 Å and 1 Ba at 2.62 Å", "H3": "1 Ga at 1.61 Å and 2 Ba at 2.75 and 2.83 Å", "I": "9 H at 3.43 to 3.64 Å and 3 Ba at 3.56 Å"}, "shortest_distances_of_other_pairs_Å": {"Ga–Ga": 3.86}, "lowest_mixture_of_other_formulas": [{"formula": "H2", "share_of_atoms": 0.429}, {"formula": "BaGa2H2", "space_group": "P-3m1", "share_of_atoms": 0.357, "formation_energy_eV_per_atom": -0.555, "structure_is_from": "the Materials Project"}, {"formula": "BaI2", "space_group": "Pnma", "share_of_atoms": 0.214, "formation_energy_eV_per_atom": -2.09, "structure_is_from": "the Materials Project"}], "energy_above_that_mixture_meV_per_atom": 30}, "notes_on_the_results": {"notes": ["Through its 6 H and 3 I, Ba shares edges with 4 Ba and 1 Ga, and corners with 2 Ba and 4 Ga. Through its 4 H, Ga shares an edge with 1 Ba, and corners with 4 Ba.", "No moments survive from a start with parallel spins.", "The band gap is indirect, from the zone-boundary point k = (0, 0, 0.5) to Γ. The least direct gap lies at a point near k = (0.16, 0, −0.02). Here k is in the reciprocal axes of the conventional cell."]}, "run_times": {"relaxation_and_ground_state": ["The learned potential PET-MAD, first guess at the structure, which DFT may not use (14 atoms): 9 s on 4 vCPUs (AMD EPYC).", "r²SCAN single point, 3 runs (14 atoms): from 10 s (3×3×3 k-mesh) to 21 s (144 k-points) on 4 vCPUs (Intel Xeon), summing to 44 s.", "r²SCAN relaxation (14 atoms, 36 k-points, 6 steps): 7 s on 16 vCPUs (Intel Xeon).", "r²SCAN single point with band energies (14 atoms, 36 k-points, bands at 86 k-points): 8 s on 16 vCPUs (Intel Xeon).", "r²SCAN single point with band energies, 2 runs (14 atoms, 36 k-points): 16 s (bands at 10 k-points) and 17 s (bands at 20 k-points) on 4 vCPUs (Intel Xeon).", "r²SCAN+SOC single point with band energies (14 atoms, 3×3×3 k-mesh, bands at 12 k-points): 9 s on 16 vCPUs (Intel Xeon).", "Together these used 12 vCPU-minutes."]}}